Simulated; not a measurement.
{"subject": "A step of wet etching: the Si–Si bond of SiH₂(OH)–SiH₂SiH₃, attacked in water by HF, with 3 further water molecules", "context": "The cluster is a free molecule that stands for one site of silicon, with no lattice to hold it. The etchant is met in dilute HF. Clusters and etchants are crossed systematically, so this needn't be a workable etch, and one step's rate isn't a film's etch rate.", "cluster_smiles": "O[SiH2:1][SiH2:2][SiH3]", "etchant_smiles": "[FH:3]", "numbered_atoms": "1 is the centre, 2 leaves it, and 3 or an atom like it attacks. Protons on N, O, S and halogens are free to move, so the names are of the starting forms.", "total_charge": 0, "method": {"search": "A learned potential (OrbMol-v2), with a correction for the solvent that we fitted to DFT, searched at random for the complexes, intermediates and saddles, with protons passing directly or by way of the other molecules. It kept only paths on which the named etchant breaks the named bond, though a water may bind the centre too, and which leave the cluster's other bonds whole. So an attack by another of the molecules, on another bond or on a capping group may be faster. Most of that search ran on a quicker network that we taught to copy the potential, which then refined the lowest. All structures are closed shells, so no path by way of radicals, or of the solid's own electrons and holes, was searched.", "structures_and_vibrations": "B3LYP-D4 in PySCF, in a C-PCM continuum of water with SMD's radii (but at least 2 Å for metals), then converged the lowest candidates, followed each saddle downhill to both its ends by relaxations in short steps, and gave the vibrations, by differences of its forces. Its basis is def2-SVP on H to F, and def2-TZVP on heavier atoms without the main groups' f functions, with diffuse functions on N, chalcogens and halogens. Every structure, vibration and energy here is from DFT or beyond. ", "energies": "Final energies are single points by PySCF, in the def2-TZVPD basis with density fitting, in SMD's continuum of water at 25 °C, with SMD18's radii for Br and I and at least 2 Å for each metal. Elements past Kr have def2's scalar-relativistic core potentials, and there is no other relativity, no spin–orbit coupling and no counterpoise correction. The second continuum is C-PCM, with 1.2 times the van der Waals radii (1.32 Å for H, and at least 2.4 Å for metals) and no surface tensions. The values in a vacuum are on the same structures. There most ions with two or more negative charges don't bind their last electrons, which only the basis holds in. CCSD(T) is a composite estimate of its basis limit in a vacuum, with ωB97M-V's solvation energy added: Hartree–Fock in quadruple zeta, MP2's correlation extrapolated from triple and quadruple zeta (both by PySCF), and Psi4's DLPNO-CCSD(T) less its local MP2 in triple zeta, with its normal cut-offs, but for a tight one on pairs and looser ones on triples. The bases are jun-cc-pV(n+d)Z for H, B to F and Al to Cl, cc-pwCVnZ for the d block, and aug-cc-pwCVnZ less its highest diffuse shell for the heavier p block, with core potentials from Cu on. The d block's outer cores and the heavier p block's d shells are correlated, and other cores are frozen. On 14 small reactions of ours, the local approximation was 0.014 eV (0.6% of their mean size) from canonical CCSD(T) on average, and at most 0.04 eV (3%), and bound every complex a little too weakly.", "charges_and_bond_orders": "Charges, Wiberg's bond orders (both in intrinsic atomic orbitals) and frontier levels are ωB97M-V's in SMD. Atoms are numbered by their lines in that point's own structure, and angles are in degrees.", "free_energies": "A free energy adds to each method's energy the zero-point and thermal terms of a rigid rotor and harmonic oscillator, with Grimme's free-rotor entropy for soft modes, at 1 mol/L. Each state is the lowest arrangement that was found for it, with no symmetry number or entropy of conformers, so values are for one bond. Changes of conformer and of hydrogen bonds, the moves of protons away from an intermediate's centre or within the reactants' and products' complexes, and a metal's uptake of water are all taken to be fast.", "barriers_and_rates": "The barrier is the largest rise in free energy along the path, from the separate reactants, their complex, or any intermediate that is reached before that rise's top. B3LYP-D4, with estimated thermal terms, judges which minima off the path are so reached. But where such a minimum seemed deep enough to raise the barrier, and its way in lay within about 30 kJ/mol of that top, ωB97M-V at 25 °C settles it for all methods. Every method's barrier is along the path that is lowest by ωB97M-V, which needn't be its own lowest. Rates are Eyring's, with no tunnelling or recrossing. The continuum is that of pure water at 25 °C at every temperature, which is a rough stand-in for a hot or concentrated bath, and its own entropy is counted in the energy. Bringing molecules together costs a gas's entropy here, so a barrier from the separate reactants probably grows too fast with temperature, by roughly 15 kJ/mol in 100 K, and these rates give no reliable activation energy."}, "known_errors": "These calculations missed their check against measurements, in every method. On 31 measured rates of molecules in water, ωB97M-V's barriers are 13 kJ/mol (17%) off on average, which is over a hundredfold in rate. It orders 49 of 53 clearly different pairs of molecules' rates rightly, but its differences are about as far off as the measured ones are large. Against 19 etch rates of Si, Ge and their compounds, each taken as one site's barrier, it's 27 kJ/mol (30%) off, and orders only 16 of 21 clear pairs rightly, so it doesn't predict selectivities. Its 22 activation energies are 30 kJ/mol (51%) too low on average. No molecule tested an oxidation, fluoride's attack on Si, or any bond of Si or Ge but Si–O, and nothing tested HfO₂, ZrO₂, a low-k film or any III–V compound but AlN. For Si–Si and Si–H bonds, ωB97M-V's barriers are 4 kJ/mol (5%) off on average against five etch rates of silicon, in baths with no oxidant. In our own tests, three new searches in place of the one, with an earlier and less thorough way of following them up, moved 102 barriers by 4 kJ/mol (6%) on average, 13 of them by over 10, and by at most 26. Converging and vibrating the structures again in a triple-zeta basis on every atom moved 21 smaller cases' barriers by 1.2 kJ/mol (1.4%) on average, and by at most 4. The forces leave out the grid's response. Adding it, on a finer grid, moved 34 structures' free energies by 0.3 kJ/mol on average (0.4% of a typical barrier), and by at most 3.", "separate_reactants": {"about": "The zero of every level is the cluster alone at 1 mol/L, and the etchant together with its waters at 1 mol/L, each in the continuum.", "cluster": {"centre": "Si2", "centre's_charge": 0.89, "centre's_neighbours": [{"atoms": "Si2–Si3", "group": "SiH₂(Si), which leaves", "length_ang": 2.351, "bond_order": 0.96, "charge": 0.15}, {"atoms": "Si2–O1", "group": "OH", "length_ang": 1.669, "bond_order": 0.74, "charge": -0.91, "hydrogen_bonds_accepted": 0, "angle_from_the_leaving_atom": 111}, {"atoms": "Si2–H6", "group": "H", "length_ang": 1.483, "bond_order": 0.93, "charge": -0.15, "angle_from_the_leaving_atom": 112}, {"atoms": "Si2–H7", "group": "H", "length_ang": 1.489, "bond_order": 0.9, "charge": -0.18, "angle_from_the_leaving_atom": 109}], "highest_filled_eV": -9.56, "lowest_empty_eV": 0.748}, "etchant_with_its_waters": {"molecules": "HF + 3 H₂O", "highest_filled_eV": -11.694}}, "mechanism": "associative: the centre takes a new group, and the bond breaks afterwards", "lowest_path_found": [{"point": "the reactants' complex", "molecules": "Si₃H₈O + HF + 3 H₂O", "free_energy_at_25_C_kJ_per_mol": {"ωB97M-V": 23.0, "PBE0-D3(BJ)": 17.7, "r²SCAN-D4": 18.5, "LC-ωPBE-D3(BJ)": 21.3, "CCSD(T)": 25.7, "ωB97M-V in C-PCM": 23.7}, "energy_without_thermal_terms_by_ωB97M-V_kJ_per_mol": -31.3, "centre": "Si2", "centre's_charge": 0.87, "centre's_neighbours": [{"atoms": "Si2–Si3", "group": "SiH₂(Si), which leaves", "length_ang": 2.352, "bond_order": 0.96, "charge": 0.15}, {"atoms": "Si2–O1", "group": "OH", "length_ang": 1.666, "bond_order": 0.74, "charge": -0.9, "hydrogen_bonds_accepted": 1, "angle_from_the_leaving_atom": 110}, {"atoms": "Si2–H10", "group": "H", "length_ang": 1.484, "bond_order": 0.93, "charge": -0.16, "angle_from_the_leaving_atom": 110}, {"atoms": "Si2–H11", "group": "H", "length_ang": 1.489, "bond_order": 0.91, "charge": -0.17, "angle_from_the_leaving_atom": 111}]}, {"point": "saddle 1", "what": "Between the two ends of its descents, Si2–F5 forms and H17 moves from F5 to O7.", "unstable_mode_per_cm": "167i", "that_mode_mostly_changes": ["Si2–F5", "F5–H17"], "free_energy_at_25_C_kJ_per_mol": {"ωB97M-V": 57.1, "PBE0-D3(BJ)": 57.6, "r²SCAN-D4": 53.0, "LC-ωPBE-D3(BJ)": 59.3, "CCSD(T)": 68.0, "ωB97M-V in C-PCM": 65.3}, "energy_without_thermal_terms_by_ωB97M-V_kJ_per_mol": -3.2, "centre": "Si2", "centre's_charge": 0.91, "centre's_neighbours": [{"atoms": "Si2–Si3", "group": "SiH₂(Si), which leaves", "length_ang": 2.344, "bond_order": 0.95, "charge": 0.16}, {"atoms": "Si2–O1", "group": "OH", "length_ang": 1.701, "bond_order": 0.69, "charge": -0.87, "hydrogen_bonds_accepted": 1, "angle_from_the_leaving_atom": 118}, {"atoms": "Si2–F5", "group": "F", "length_ang": 2.163, "bond_order": 0.19, "charge": -0.64, "hydrogen_bonds_accepted": 1, "angle_from_the_leaving_atom": 84}, {"atoms": "Si2–H10", "group": "H", "length_ang": 1.482, "bond_order": 0.9, "charge": -0.18, "angle_from_the_leaving_atom": 119}, {"atoms": "Si2–H11", "group": "H", "length_ang": 1.521, "bond_order": 0.84, "charge": -0.25, "angle_from_the_leaving_atom": 98}], "other_changing_bonds": [{"atoms": "F5–H17", "length_ang": 1.294, "bond_order": 0.28}, {"atoms": "O7–H17", "length_ang": 1.089, "bond_order": 0.55}]}, {"point": "intermediate 1", "what": "an adduct", "molecules": "Si₃H₈OF⁻ + H₃O⁺ + 2 H₂O", "free_energy_at_25_C_kJ_per_mol": {"ωB97M-V": 49.0, "PBE0-D3(BJ)": 48.2, "r²SCAN-D4": 43.0, "LC-ωPBE-D3(BJ)": 51.9, "CCSD(T)": 59.1, "ωB97M-V in C-PCM": 58.4}, "energy_without_thermal_terms_by_ωB97M-V_kJ_per_mol": -12.6, "centre": "Si2", "centre's_charge": 0.97, "centre's_neighbours": [{"atoms": "Si2–Si3", "group": "SiH₂(Si), which leaves", "length_ang": 2.359, "bond_order": 0.92, "charge": 0.12}, {"atoms": "Si2–O1", "group": "OH", "length_ang": 1.736, "bond_order": 0.62, "charge": -0.84, "hydrogen_bonds_accepted": 1, "angle_from_the_leaving_atom": 120}, {"atoms": "Si2–F5", "group": "F", "length_ang": 1.819, "bond_order": 0.35, "charge": -0.66, "hydrogen_bonds_accepted": 1, "angle_from_the_leaving_atom": 89}, {"atoms": "Si2–H10", "group": "H", "length_ang": 1.547, "bond_order": 0.79, "charge": -0.3, "angle_from_the_leaving_atom": 93}, {"atoms": "Si2–H11", "group": "H", "length_ang": 1.494, "bond_order": 0.88, "charge": -0.2, "angle_from_the_leaving_atom": 120}], "imaginary_modes_counted_as_real_per_cm": ["43i"]}, {"point": "saddle 2", "what": "Between the two ends of its descents, Si2–Si3 breaks.", "unstable_mode_per_cm": "57i", "that_mode_mostly_changes": ["Si2–Si3"], "free_energy_at_25_C_kJ_per_mol": {"ωB97M-V": 74.8, "PBE0-D3(BJ)": 77.9, "r²SCAN-D4": 72.2, "LC-ωPBE-D3(BJ)": 94.1, "CCSD(T)": 86.7, "ωB97M-V in C-PCM": 84.2}, "energy_without_thermal_terms_by_ωB97M-V_kJ_per_mol": 23.9, "centre": "Si2", "centre's_charge": 1.42, "centre's_neighbours": [{"atoms": "Si2–Si3", "group": "SiH₂(Si), which leaves", "length_ang": 3.479, "bond_order": 0.11, "charge": -0.35}, {"atoms": "Si2–O1", "group": "OH", "length_ang": 1.657, "bond_order": 0.71, "charge": -0.88, "hydrogen_bonds_accepted": 1, "angle_from_the_leaving_atom": 74}, {"atoms": "Si2–F5", "group": "F", "length_ang": 1.628, "bond_order": 0.61, "charge": -0.6, "hydrogen_bonds_accepted": 0, "angle_from_the_leaving_atom": 174}, {"atoms": "Si2–H10", "group": "H", "length_ang": 1.472, "bond_order": 0.87, "charge": -0.2, "angle_from_the_leaving_atom": 80}, {"atoms": "Si2–H11", "group": "H", "length_ang": 1.472, "bond_order": 0.88, "charge": -0.19, "angle_from_the_leaving_atom": 72}]}, {"point": "intermediate 2", "what": "an intermediate with the bond broken and a new group on the centre", "molecules": "SiH₃OF + Si₂H₅⁻ + H₃O⁺ + 2 H₂O", "free_energy_at_25_C_kJ_per_mol": {"ωB97M-V": 61.6, "PBE0-D3(BJ)": 63.0, "r²SCAN-D4": 55.4, "LC-ωPBE-D3(BJ)": 80.1, "CCSD(T)": 70.4, "ωB97M-V in C-PCM": 71.9}, "energy_without_thermal_terms_by_ωB97M-V_kJ_per_mol": 6.9, "centre": "Si2", "centre's_charge": 1.43, "centre's_neighbours": [{"atoms": "Si2–Si3", "group": "SiH₂(Si), which leaves", "length_ang": 4.051, "bond_order": 0, "charge": -0.32}, {"atoms": "Si2–O1", "group": "OH", "length_ang": 1.635, "bond_order": 0.8, "charge": -0.88, "hydrogen_bonds_accepted": 1, "angle_from_the_leaving_atom": 53}, {"atoms": "Si2–F5", "group": "F", "length_ang": 1.634, "bond_order": 0.59, "charge": -0.58, "hydrogen_bonds_accepted": 1, "angle_from_the_leaving_atom": 95}, {"atoms": "Si2–H10", "group": "H", "length_ang": 1.473, "bond_order": 0.88, "charge": -0.19, "angle_from_the_leaving_atom": 68}, {"atoms": "Si2–H11", "group": "H", "length_ang": 1.471, "bond_order": 0.9, "charge": -0.17, "angle_from_the_leaving_atom": 156}]}, {"point": "saddle 3", "what": "Between the two ends of its descents, H22 moves from O8 to Si3.", "unstable_mode_per_cm": "701i", "that_mode_mostly_changes": ["Si3–H22", "O8–H22"], "free_energy_at_25_C_kJ_per_mol": {"ωB97M-V": 54.3, "PBE0-D3(BJ)": 56.2, "r²SCAN-D4": 46.4, "LC-ωPBE-D3(BJ)": 70.6, "CCSD(T)": 63.1, "ωB97M-V in C-PCM": 60.7}, "energy_without_thermal_terms_by_ωB97M-V_kJ_per_mol": 10.1, "note": "By ωB97M-V, with the thermal terms, it lies under a neighbouring minimum, and so is no barrier from that side.", "centre": "Si2", "centre's_charge": 1.44, "centre's_neighbours": [{"atoms": "Si2–Si3", "group": "SiH₂(Si), which leaves", "length_ang": 4.104, "bond_order": 0, "charge": -0.21}, {"atoms": "Si2–O1", "group": "OH", "length_ang": 1.638, "bond_order": 0.79, "charge": -0.87, "hydrogen_bonds_accepted": 1, "angle_from_the_leaving_atom": 55}, {"atoms": "Si2–F5", "group": "F", "length_ang": 1.632, "bond_order": 0.6, "charge": -0.58, "hydrogen_bonds_accepted": 1, "angle_from_the_leaving_atom": 93}, {"atoms": "Si2–H10", "group": "H", "length_ang": 1.472, "bond_order": 0.88, "charge": -0.19, "angle_from_the_leaving_atom": 67}, {"atoms": "Si2–H11", "group": "H", "length_ang": 1.47, "bond_order": 0.9, "charge": -0.17, "angle_from_the_leaving_atom": 158}], "other_changing_bonds": [{"atoms": "Si3–H22", "length_ang": 1.966, "bond_order": 0.42}, {"atoms": "O8–H22", "length_ang": 1.151, "bond_order": 0.48}]}, {"point": "the products' complex", "molecules": "SiH₃OF + Si₂H₆ + 3 H₂O", "free_energy_at_25_C_kJ_per_mol": {"ωB97M-V": -98.0, "PBE0-D3(BJ)": -74.8, "r²SCAN-D4": -88.7, "LC-ωPBE-D3(BJ)": -82.7, "CCSD(T)": -93.5, "ωB97M-V in C-PCM": -96.3}, "energy_without_thermal_terms_by_ωB97M-V_kJ_per_mol": -146.2, "centre": "Si2", "centre's_charge": 1.44, "centre's_neighbours": [{"atoms": "Si2–Si3", "group": "SiH₃(Si), which leaves", "length_ang": 4.154, "bond_order": 0, "charge": 0.39}, {"atoms": "Si2–O1", "group": "OH", "length_ang": 1.623, "bond_order": 0.81, "charge": -0.91, "hydrogen_bonds_accepted": 1}, {"atoms": "Si2–F5", "group": "F", "length_ang": 1.628, "bond_order": 0.6, "charge": -0.59, "hydrogen_bonds_accepted": 0}, {"atoms": "Si2–H10", "group": "H", "length_ang": 1.473, "bond_order": 0.89, "charge": -0.19}, {"atoms": "Si2–H11", "group": "H", "length_ang": 1.476, "bond_order": 0.88, "charge": -0.2}], "imaginary_modes_counted_as_real_per_cm": ["19i"]}], "barrier": {"at_25_C_kJ_per_mol": {"ωB97M-V": 74.8, "PBE0-D3(BJ)": 77.9, "r²SCAN-D4": 72.2, "LC-ωPBE-D3(BJ)": 94.1, "CCSD(T)": 86.7, "ωB97M-V in C-PCM": 84.2}, "range_over_the_methods_kJ_per_mol": 21.9, "that_range_as_percent_of_ωB97M-V's_barrier": 29, "by_ωB97M-V_it_runs": "from the separate reactants to saddle 2", "its_parts_by_ωB97M-V_kJ_per_mol": {"energy_in_a_vacuum": 77.9, "the_continuum": -53.9, "zero_point_energy": 3.4, "thermal_enthalpy": -0.1, "minus_T_times_entropy": 47.6}, "the_same_rise_by_the_structures'_B3LYP-D4_kJ_per_mol": 94.9}, "rates": [{"celsius": 25, "barrier_by_ωB97M-V_kJ_per_mol": 74.8, "log10_of_the_rate_per_second_with_1_mol_per_L_of_etchant": {"ωB97M-V": -0.3, "PBE0-D3(BJ)": -0.8, "r²SCAN-D4": 0.1, "LC-ωPBE-D3(BJ)": -3.7, "CCSD(T)": -2.4, "ωB97M-V in C-PCM": -2.0}, "log10_of_the_dilute_rate_constant_from_the_separate_reactants_by_ωB97M-V_L_per_mol_s": -0.3}, {"celsius": 80, "barrier_by_ωB97M-V_kJ_per_mol": 84.5, "log10_of_the_rate_per_second_with_1_mol_per_L_of_etchant": {"ωB97M-V": 0.4, "PBE0-D3(BJ)": -0.1, "r²SCAN-D4": 0.8, "LC-ωPBE-D3(BJ)": -2.5, "CCSD(T)": -1.4, "ωB97M-V in C-PCM": -1.0}}], "another_path": {"mechanism": "associative: the centre takes a new group, and the bond breaks afterwards", "points": ["the reactants' complex", "saddle 1", "intermediate 1", {"point": "saddle 4", "what": "Between the two ends of its descents, Si2–Si3 breaks, H19 moves from O1 to Si3 and H22 moves from O8 to O1.", "unstable_mode_per_cm": "69i", "that_mode_mostly_changes": ["Si2–Si3", "Si3–H19"], "free_energy_at_25_C_kJ_per_mol": {"ωB97M-V": 76.8, "PBE0-D3(BJ)": 82.2, "r²SCAN-D4": 78.8, "LC-ωPBE-D3(BJ)": 100.3, "CCSD(T)": 86.9, "ωB97M-V in C-PCM": 88.4}, "energy_without_thermal_terms_by_ωB97M-V_kJ_per_mol": 22.4, "centre": "Si2", "centre's_charge": 1.41, "centre's_neighbours": [{"atoms": "Si2–Si3", "group": "SiH₂(Si), which leaves", "length_ang": 3.432, "bond_order": 0.13, "charge": -0.35}, {"atoms": "Si2–O1", "group": "OH", "length_ang": 1.662, "bond_order": 0.7, "charge": -0.88, "hydrogen_bonds_accepted": 1, "angle_from_the_leaving_atom": 71}, {"atoms": "Si2–F5", "group": "F", "length_ang": 1.638, "bond_order": 0.59, "charge": -0.58, "hydrogen_bonds_accepted": 1, "angle_from_the_leaving_atom": 168}, {"atoms": "Si2–H10", "group": "H", "length_ang": 1.472, "bond_order": 0.87, "charge": -0.19, "angle_from_the_leaving_atom": 71}, {"atoms": "Si2–H11", "group": "H", "length_ang": 1.471, "bond_order": 0.89, "charge": -0.18, "angle_from_the_leaving_atom": 86}], "other_changing_bonds": [{"atoms": "Si3–H19", "length_ang": 2.445, "bond_order": 0.1}]}, "the products' complex"], "barrier_at_25_C_kJ_per_mol": {"ωB97M-V": 76.8, "PBE0-D3(BJ)": 82.2, "r²SCAN-D4": 78.8, "LC-ωPBE-D3(BJ)": 100.3, "CCSD(T)": 86.9, "ωB97M-V in C-PCM": 88.4}}, "other_minima": [{"point": "intermediate 3", "what": "an adduct", "molecules": "Si₃H₉OF + 3 H₂O", "free_energy_at_25_C_kJ_per_mol": {"ωB97M-V": 8.7, "PBE0-D3(BJ)": 14.9, "r²SCAN-D4": 15.4, "LC-ωPBE-D3(BJ)": 13.3, "CCSD(T)": 14.2, "ωB97M-V in C-PCM": 11.4}, "energy_without_thermal_terms_by_ωB97M-V_kJ_per_mol": -50.9, "centre": "Si2", "centre's_charge": 0.91, "centre's_neighbours": [{"atoms": "Si2–Si3", "group": "SiH₂(Si), which leaves", "length_ang": 2.353, "bond_order": 0.96, "charge": 0.15}, {"atoms": "Si2–O1", "group": "OH₂", "length_ang": 2.159, "bond_order": 0.28, "charge": -0.74, "hydrogen_bonds_accepted": 0, "angle_from_the_leaving_atom": 89}, {"atoms": "Si2–F5", "group": "F", "length_ang": 1.709, "bond_order": 0.48, "charge": -0.66, "hydrogen_bonds_accepted": 0, "angle_from_the_leaving_atom": 96}, {"atoms": "Si2–H10", "group": "H", "length_ang": 1.479, "bond_order": 0.92, "charge": -0.17, "angle_from_the_leaving_atom": 120}, {"atoms": "Si2–H11", "group": "H", "length_ang": 1.479, "bond_order": 0.91, "charge": -0.18, "angle_from_the_leaving_atom": 119}]}], "net_reaction": {"about": "That bond's reaction with the neutral reagent, between separate molecules in the continuum with no explicit water, each at 1 mol/L but for water, which is pure. Against eight measured equilibria, ωB97M-V's net reactions are 28 kJ/mol (109%) too favourable for the four in which HF replaces a borate's OH, and 6 (47%) off on average for the rest. Against the NBS tables (Wagman et al., J. Phys. Chem. Ref. Data 11, Suppl. 2, 1982), ωB97M-V in SMD hydrates a lone HF 14 kJ/mol (43%) too weakly, and a water 4 kJ/mol (16%) too strongly, which by itself makes the side with HF too high.", "smiles": "F + O[SiH2][SiH2][SiH3] >> O[SiH2]F + [SiH3][SiH3]", "free_energy_at_25_C_kJ_per_mol": {"ωB97M-V": -149.0, "PBE0-D3(BJ)": -125.5, "r²SCAN-D4": -142.7, "LC-ωPBE-D3(BJ)": -133.1, "CCSD(T)": -144.2, "ωB97M-V in C-PCM": -150.9}, "energy_without_thermal_terms_by_ωB97M-V_kJ_per_mol": -141.8}, "other_saddles_or_held_points": {"about": "These are the structures' own B3LYP-D4 energies, with no thermal terms, above the reactants' complex. None is on the paths above.", "list": [{"between": ["the reactants' complex", "intermediate 3"], "is_a_saddle": true, "energy_kJ_per_mol": 52.5, "changing_bonds_ang": ["O–H 1.57", "Si–F 1.91", "F–H 1.49", "O–H 1.02", "O–H 1.26", "O–H 1.16"]}, {"between": ["intermediate 3", "intermediate 2"], "is_a_saddle": true, "energy_kJ_per_mol": 81.9, "changing_bonds_ang": ["Si–Si 2.99", "O–H 1.39", "O–H 1.08"]}]}, "starts_in_the_search": 7998, "series": ["SiH₂(OH) bound to a larger piece of Si or SiGe, in which what changes is the group that leaves", "SiH₂(OH)–SiH₂SiH₃ with each etchant"], "structures_ang": {"the separate cluster": ["O -0.859 -1.556 -1.752", "Si -1.273 -1.316 -0.153", "Si 0.473 -0.283 1.036", "Si 1.061 1.743 0.005", "H -0.569 -0.792 -2.273", "H -1.575 -2.674 0.361", "H -2.504 -0.485 -0.049", "H 0.031 -0.023 2.435", "H 1.660 -1.181 1.081", "H -0.101 2.670 0.006", "H 1.463 1.496 -1.406", "H 2.194 2.401 0.709"], "the reactants' complex": ["O -0.788 -1.614 -0.628", "Si -1.209 -2.114 0.904", "Si 0.090 -0.991 2.511", "Si 0.267 1.271 1.908", "F 2.116 1.079 -2.300", "O 1.809 -1.374 -1.154", "O -1.881 0.731 -1.518", "O 0.122 2.386 -2.037", "H 0.188 -1.540 -0.837", "H -2.643 -1.766 1.063", "H -1.072 -3.592 1.028", "H -0.544 -1.120 3.853", "H 1.454 -1.585 2.588", "H 0.891 2.076 2.993", "H -1.078 1.835 1.620", "H 1.104 1.401 0.688", "H -2.414 0.544 -2.306", "H 2.326 -1.393 -0.333", "H -0.648 1.772 -1.836", "H 1.963 -0.481 -1.534", "H -1.514 -0.143 -1.237", "H 0.202 2.970 -1.265", "H 1.261 1.648 -2.172"], "saddle 1": ["O 2.284 0.214 -0.946", "Si 2.212 -0.842 0.386", "Si 0.119 -1.729 0.956", "Si -1.256 -1.749 -0.950", "F 1.477 0.950 1.349", "O 0.362 1.884 -1.918", "O -0.357 2.237 0.540", "O -2.642 1.118 1.208", "H 2.690 -0.207 -1.720", "H 3.234 -0.651 1.443", "H 2.774 -2.070 -0.313", "H -0.606 -1.040 2.060", "H 0.294 -3.154 1.368", "H -0.594 -2.511 -2.044", "H -1.517 -0.373 -1.447", "H -2.570 -2.392 -0.676", "H 0.462 1.646 0.947", "H -0.262 1.362 -2.447", "H 1.062 1.243 -1.632", "H -1.233 1.803 0.786", "H -0.227 2.159 -0.465", "H -3.221 1.725 1.696", "H -2.486 0.379 1.819"], "intermediate 1": ["O 1.356 -1.574 -0.069", "Si 2.136 -0.401 0.945", "Si 1.408 1.843 0.927", "Si -0.263 2.082 -0.710", "F 0.821 -0.790 2.140", "O -1.803 -0.749 1.822", "O -1.122 -2.005 -0.306", "O -1.933 -0.991 -2.558", "H 1.804 -1.670 -0.923", "H 3.193 -0.139 -0.154", "H 3.122 -0.862 1.968", "H 2.518 2.768 0.549", "H 0.826 2.367 2.200", "H -0.544 3.505 -1.048", "H -1.540 1.474 -0.247", "H 0.122 1.393 -1.973", "H -1.526 -1.497 0.488", "H -2.119 0.150 1.640", "H -0.846 -0.649 2.055", "H -0.096 -1.842 -0.230", "H -1.449 -1.580 -1.170", "H -1.298 -0.329 -2.881", "H -2.768 -0.504 -2.465"], "saddle 2": ["O -0.808 0.708 1.790", "Si 0.768 0.506 2.260", "Si 0.914 1.932 -0.910", "Si 1.296 1.720 -3.231", "F 0.583 -0.040 3.783", "O -0.083 -1.292 -1.241", "O -1.138 -2.799 0.476", "O -2.566 -1.366 1.945", "H 0.102 -0.352 -0.967", "H 1.481 -0.563 1.542", "H 1.510 1.773 2.373", "H 0.331 3.335 -0.911", "H 2.334 2.277 -0.493", "H 2.025 2.821 -3.941", "H 0.018 1.561 -3.994", "H 2.083 0.484 -3.544", "H 0.778 -1.644 -1.521", "H -2.630 -1.702 2.854", "H -0.842 1.025 0.860", "H -0.694 -2.159 -0.228", "H -1.686 -3.443 -0.008", "H -2.005 -0.552 1.996", "H -1.770 -2.233 1.110"], "intermediate 2": ["O 0.319 -2.010 -0.360", "Si -1.282 -2.178 -0.074", "Si 1.306 0.310 1.803", "Si -0.592 1.561 2.427", "F -2.092 -0.980 -0.837", "O -1.235 1.678 -1.540", "O 1.387 -1.089 -2.756", "O 1.248 1.057 -1.362", "H 0.795 -1.292 0.152", "H -1.612 -2.029 1.353", "H -1.730 -3.433 -0.696", "H 2.411 1.146 2.409", "H 1.227 -0.806 2.823", "H -0.676 2.839 1.652", "H -1.849 0.823 2.092", "H -0.750 1.968 3.861", "H -1.485 2.350 -0.884", "H 2.284 -1.405 -2.950", "H -1.696 0.865 -1.263", "H 1.366 0.237 -1.975", "H 1.054 -1.663 -2.031", "H 1.339 0.700 -0.397", "H 0.263 1.349 -1.446"], "saddle 3": ["O 0.292 -2.048 -0.385", "Si -1.304 -2.177 -0.043", "Si 1.299 0.465 1.714", "Si -0.627 1.603 2.444", "F -2.115 -0.994 -0.820", "O -1.259 1.674 -1.558", "O 1.450 -1.143 -2.770", "O 1.289 1.057 -1.332", "H 0.806 -1.344 0.075", "H -1.580 -1.975 1.389", "H -1.780 -3.446 -0.611", "H 2.415 1.178 2.433", "H 1.202 -0.820 2.501", "H -0.681 2.986 1.878", "H -1.859 0.919 1.947", "H -0.821 1.765 3.918", "H -1.522 2.355 -0.919", "H 2.344 -1.485 -2.927", "H -1.708 0.862 -1.263", "H 1.418 0.241 -1.915", "H 1.070 -1.716 -2.072", "H 1.349 0.707 -0.237", "H 0.323 1.337 -1.448"], "the products' complex": ["O 1.270 1.244 0.023", "Si 2.421 0.907 -1.071", "Si -0.624 -1.701 -2.160", "Si -0.691 -2.103 0.152", "F 2.436 -0.689 -1.388", "O 0.769 0.688 2.691", "O -1.850 1.433 2.238", "O -1.206 1.955 -0.361", "H 0.319 1.491 -0.221", "H 3.737 1.200 -0.477", "H 2.173 1.572 -2.365", "H 0.397 -2.556 -2.819", "H -1.952 -2.025 -2.748", "H 0.633 -1.894 0.790", "H -1.683 -1.211 0.804", "H -1.107 -3.511 0.390", "H -0.327 -0.276 -2.458", "H -2.419 0.651 2.306", "H 0.858 -0.266 2.838", "H -0.948 1.114 2.487", "H -1.716 1.390 -0.962", "H -1.554 1.759 0.548", "H 1.065 0.827 1.763"], "saddle 4": ["O -0.709 0.994 1.161", "Si 0.836 1.251 1.716", "Si 0.506 2.720 -1.368", "Si 0.520 0.941 -2.919", "F 0.867 0.275 3.030", "O -0.345 -2.386 2.935", "O -0.445 -2.425 -1.236", "O -1.554 -1.472 0.867", "H 0.128 -1.590 3.241", "H 1.891 0.733 0.830", "H 1.063 2.611 2.229", "H 0.009 3.817 -2.295", "H 1.992 3.041 -1.418", "H 1.257 1.048 -4.221", "H -0.867 0.529 -3.310", "H 1.099 -0.299 -2.293", "H -0.929 -2.635 3.669", "H -1.116 -1.912 1.686", "H -0.797 1.539 0.331", "H 0.104 -1.742 -1.665", "H -1.094 -2.684 -1.911", "H -1.294 -0.498 0.924", "H -1.119 -1.857 0.017"], "intermediate 3": ["O 0.570 -1.394 1.013", "Si -0.083 -2.226 -0.870", "Si -1.069 -0.158 -1.405", "Si 0.372 1.061 -2.801", "F -0.510 -2.999 -2.333", "O 2.216 0.743 0.919", "O 0.205 2.150 2.143", "O -1.325 -0.164 2.592", "H -0.143 -1.037 1.596", "H -0.788 -3.160 0.036", "H 1.379 -2.377 -1.031", "H -2.337 -0.387 -2.157", "H -1.396 0.669 -0.213", "H 1.660 1.338 -2.106", "H 0.677 0.281 -4.031", "H -0.216 2.365 -3.212", "H 1.540 1.356 1.305", "H 2.359 1.059 0.014", "H 1.231 -0.653 0.935", "H -0.405 1.398 2.314", "H -0.286 2.740 1.552", "H -1.429 -0.441 3.516", "H -2.223 -0.162 2.224"]}, "run_times": ["search by a learned potential (OrbMol-v2) plus a model of solvation, 3 runs (11 to 23 atoms): 85 to 1,320 s each on 16 vCPUs (AMD EPYC).", "convergence of saddles, with the descents to their ends, by B3LYP-D4 in C-PCM water, in PySCF, 6 runs (23 atoms): 379 to 1,489 s each on 8 vCPUs (AMD EPYC, Intel Xeon).", "relaxation of the lowest candidates by B3LYP-D4 in C-PCM water, in PySCF, 5 runs (23 atoms): 69 to 374 s each on 8 vCPUs (AMD EPYC).", "vibrations by B3LYP-D4 in C-PCM water, in PySCF, 9 runs (23 atoms): 362 to 478 s each on 16 vCPUs (AMD EPYC, Intel Xeon).", "def2-TZVPD single points in PySCF, in four functionals in SMD water, and in ωB97M-V also in C-PCM and a vacuum, 16 runs (2 to 23 atoms): 11 to 569 s each on 4 vCPUs (AMD EPYC, Intel Xeon).", "relaxation of the lowest candidates by B3LYP-D4 in C-PCM water, in PySCF, 5 runs (2 to 12 atoms): 12 to 135 s each on 4 vCPUs (AMD EPYC, Intel Xeon).", "vibrations by B3LYP-D4 in C-PCM water, in PySCF, 5 runs (2 to 12 atoms): 7 to 200 s each on 4 vCPUs (AMD EPYC).", "search by a learned potential (OrbMol-v2) plus a model of solvation, 3 runs (2 to 8 atoms): 11 to 99 s each on 4 vCPUs (AMD EPYC)."]}